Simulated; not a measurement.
{"formula": "CrHf3Se8", "space_group": "R-3m", "property": "lattice thermal conductivity", "of": {"temperature_K": 300}, "method": {"name": "the phonons' Boltzmann equation with three-phonon, four-phonon and isotope scattering but none by electrons or spins, and wave-like tunnelling between branches, on forces from r²SCAN+rVV10", "program": "The DFT code, phono3py 4.13 and FourPhonon 1.3, with our own scripts for the force constants", "known_error": "In our test on six metals, against the lattice's part in published calculations that have the electrons' scattering, three came within 15% and three were about 2 to 4 times too high, and four carbides and nitrides that we checked for their high values were 4 to 9 times too high."}, "notes": ["The crystal is taken as perfectly ordered, and any mixing of its elements on one kind of site, as in a solid solution, would usually lower the conductivity, and greatly if their masses differ widely.", "The conductivity is a mean over directions, for the perfect lattice as it is at 0 K, whether or not that survives to this temperature.", "The force constants were fitted to the forces in 46 randomly displaced supercells, without the long-range forces of Born charges, which need a gap.", "Across weak bonds the value is the least sure: in three layered crystals, other random supercells moved it by 11 to 24%, and the ratio of the best direction to the worst by up to 37%.", "The forces are those of the antiferromagnetic state that was calculated, at 0 K. Heat that the spins carry is left out, and so is their scattering of phonons. That scattering would lower the lattice's part, above all where the spins are disordered.", "The strongest bonds set the cubic forces' share, which says little of a loosely held atom.", "The carriers' medians are weighted by the heat that each mode carries, and that of the free path needn't be the product of the other two. These medians follow whichever modes still carry the heat, so more scattering can raise them.", "The carriers' speed along a direction is only its part that way, and the figures that name no direction are of the mean.", "Branches are counted from the lowest at each wavevector.", "The phonons' mesh has 729 wavevectors, and a listed mode's share of the heat is that of all its equivalent wavevectors together. The modes nearest Γ also stand for the longer waves that the mesh misses, so their shares, and those of the lowest frequencies, depend on the mesh.", "Tunnelling between branches is in the conductivity, and is left out of the shares of the heat and of the medians.", "An element's sites are numbered in the order in which the structure lists them.", "The heat capacity and the diffusivity too are the vibrations' alone.", "The supercells' electrons are smeared by 0.2 eV, which weakens any anomaly that comes from the Fermi surface.", "Wavevectors q are in the reciprocal axes of the conventional cell.", "The values leave out spin–orbit coupling.", "The remaining notes are on the crystal's structure and ground state.", "Without a U, r²SCAN+rVV10 can turn an insulating sulfide or selenide with moments into a metal, as r²SCAN did GaV₄S₈ in our tests, though most such metals had no gap in HSE06 either.", "r²SCAN+rVV10 can give a metal moments that are too large, or that the real one lacks, and can choose the wrong order."], "caution": "Some of these results are doubtful; see the notes after them.", "values": {"conductivity_W_per_m_K": 5.4, "conductivity_by_axis_W_per_m_K": {"a": 7.4, "b": 7.4, "c": 1.6}, "isotopically_pure_conductivity_W_per_m_K": 5.5, "conductivity_in_100_nm_grains_W_per_m_K": 3.0, "conductivity_by_axis_within_one_100_nm_grain_W_per_m_K": {"a": 4.0, "b": 4.0, "c": 0.81}, "frequency_below_which_heat_is_carried_in_100_nm_grains_cm-1": {"50%": 38, "90%": 79}, "percent_of_heat_by_the_lowest_three_branches_in_100_nm_grains": 70, "lattice_thermal_diffusivity_mm2_per_s": 3.4, "isochoric_heat_capacity_MJ_per_m3_K": 1.61, "heat_carriers": {"median_free_path_nm": 81, "median_speed_km_per_s": 2.1, "median_lifetime_ps": 32, "percent_of_heat_capacity_that_carries_half_the_heat": 1.2}, "heat_carriers_along_the_best_direction": {"median_speed_km_per_s": 1.9, "median_lifetime_ps": 30, "percent_of_heat_capacity_that_carries_half_the_heat": 0.75}, "heat_carriers_along_the_worst_direction": {"median_speed_km_per_s": 1.2, "median_lifetime_ps": 42, "percent_of_heat_capacity_that_carries_half_the_heat": 0.26}, "frequency_below_which_heat_is_carried_cm-1": {"50%": 30, "90%": 71}, "percent_of_heat_by_frequency_cm-1": {"0 to 20": 17, "20 to 30": 33, "30 to 40": 17, "40 to 50": 12, "50 to 60": 6, "60 to 70": 3, "70 to 80": 6, "80 to 90": 1, "over 90": 4}, "percent_of_heat_by_branch": {"1": 24, "2": 25, "3": 31, "4": 4, "5": 1, "6": 9, "7 to 36": 6}, "modes_that_carry_the_most_heat": [{"branch": 3, "at": "q = (1/9, 0, 0)", "equivalent_wavevectors": 6, "frequency_cm-1": 22, "speed_km_per_s": 3.8, "lifetime_ps": 110, "percent_of_heat": 5.7}, {"branch": 3, "at": "q = (0, 1/9, 1/3)", "equivalent_wavevectors": 6, "frequency_cm-1": 23, "speed_km_per_s": 3.5, "lifetime_ps": 88, "percent_of_heat": 3.8}, {"branch": 3, "at": "q = (1/9, 0, 1/3)", "equivalent_wavevectors": 6, "frequency_cm-1": 23, "speed_km_per_s": 3.5, "lifetime_ps": 86, "percent_of_heat": 3.7}, {"branch": 3, "at": "q = (1/9, 1/9, 1/3)", "equivalent_wavevectors": 12, "frequency_cm-1": 38, "speed_km_per_s": 3.5, "lifetime_ps": 32, "percent_of_heat": 2.2}, {"branch": 2, "at": "q = (1/9, 0, 0)", "equivalent_wavevectors": 6, "frequency_cm-1": 14, "speed_km_per_s": 2.3, "lifetime_ps": 100, "percent_of_heat": 2.0}, {"branch": 2, "at": "q = (0, 1/9, 1/3)", "equivalent_wavevectors": 6, "frequency_cm-1": 15, "speed_km_per_s": 2.2, "lifetime_ps": 110, "percent_of_heat": 1.9}, {"branch": 2, "at": "q = (1/9, 0, 1/3)", "equivalent_wavevectors": 6, "frequency_cm-1": 14, "speed_km_per_s": 2.2, "lifetime_ps": 78, "percent_of_heat": 1.4}, {"branch": 3, "at": "q = (1/9, 1/9, 2/3)", "equivalent_wavevectors": 12, "frequency_cm-1": 39, "speed_km_per_s": 3.2, "lifetime_ps": 25, "percent_of_heat": 1.4}], "heat_capacity_weighted_anharmonic_linewidth_percent_of_frequency": 1.3, "cubic_forces_at_classical_thermal_displacements_percent_of_harmonic": 19, "four_phonon_percent_of_heat_carrying_phonons_scattering": 6, "tunnelling_percent_of_conductivity": 2}, "structure": {"cell": {"a": 7.361, "c": 18.88}, "sites": [["Cr", "3a", 0, 0, 0], ["Hf", "9e", 0.5, 0, 0], ["Se", "6c", 0, 0, 0.2487], ["Se", "18h", 0.1612, 0.8388, 0.0815]], "relaxed_in": "r²SCAN+rVV10", "starting_structure": "a calculated one from the Alexandria database"}, "ground_state": {"method": "r²SCAN+rVV10", "program": "dft", "energy_above_hull_meV_per_atom": 50, "magnetic_order": "antiferromagnetic", "kind_of_order_is_decided_in_this_method": false}, "notes_on_the_results": {"notes": ["Its phonons live so long that scattering by electrons, which is left out, may well dominate. So the conductivity may be several times too high, and fall too fast with temperature.", "In r²SCAN+rVV10 the crystal has no gap, or one of under 0.1 eV. Heat that electrons carry, which is most of a good metal's, is left out, and so is their scattering of phonons. In our test, InAs, InSb and black phosphorus, whose calculated gaps are under 0.1 eV, came within 13% of their measured conductivities. Cu, TiC and θ-TaN came within 15% of the lattice's part in published calculations that have that scattering, but W was 4 times as high. Al was about 2 to 3.5 times as high as published even without it. TiN, HfN, TaC and NbC, which were checked for their high values, were 4 to 9 times as high as published lattice parts.", "The conductivity would be 8% higher without four-phonon scattering, and 12% lower in the relaxation-time approximation.", "Our own correction for the longest sound waves, which phono3py's mesh samples poorly, gives 10% of the conductivity.", "The grains' walls are taken to scatter every phonon. The conductivity in grains includes 0.12 W/(m K) of tunnelling, which was calculated again with the walls' scattering added to the modes' widths. The values by axis within one grain include tunnelling.", "By the fitted force constants, the lowest optical mode at Γ is 58 cm⁻¹, moving the atoms mostly perpendicular to c, with 82% of its kinetic energy on Hf and 18% on Se (18% on Se2); and the lowest mode of the waves that double the cell, at q = (0, 0, 3/2), is 14 cm⁻¹, moving the atoms mostly perpendicular to c, with 51% of its kinetic energy on Se (39% on Se2 and 12% on Se1) and 45% on Hf. Under 40 cm⁻¹ the fit can be off by tens of cm⁻¹, and can hide a weak instability. A mode can be low because its atoms are heavy, so these shares needn't show which atom is held most loosely.", "A separate calculation of its harmonic spectrum, by frozen waves, found no imaginary mode at its own wavevectors.", "The remaining notes are on the crystal's structure and ground state.", "The crystal's relaxation began in space group C2/m with 12 atoms in the primitive cell, and ended within 0.03 Å of the higher symmetry of space group R-3m.", "The magnetic order is undecided, since the lowest states are too close to rank with confidence.", "The ground state's Fermi level lies about 0.5 eV below a gap of about 0.7 eV, with 2 holes between them for every 24 atoms."]}, "run_times": {"this_property": ["Drawing of randomly displaced supercells: 1 s on 4 vCPUs (AMD EPYC).", "r²SCAN+rVV10 single point, 48 runs (spin-polarised): from 82 s (72 atoms, 2×2×2 k-mesh) to 21 min (120 atoms, 16 k-points) on 16 vCPUs, summing to 5.4 h.", "r²SCAN+rVV10 single point, 2 runs (120 atoms, 18 k-points, spin-polarised): 10 to 20 min each on 32 vCPUs (Intel Xeon).", "phono3py and FourPhonon, phonon Boltzmann transport with three-phonon scattering and randomly sampled four-phonon processes, after a fit of force constants to given forces (12 atoms, 729 three-phonon q-points): 3.4 min on 16 vCPUs (Intel Xeon).", "Together these used 104 vCPU-hours."]}}